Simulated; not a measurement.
{"series": "The Au–Ba system: Hall coefficients", "what_changes": "the structure, and the share of Ba where the formulas differ", "about": "These values are gathered from the members' own records, and the series may have further members that aren't given here. A pair of members is compared in the methods that have both. The methods disagree on it if two put it in opposite orders, each by more than any stated margin, and it's otherwise too close to tell if one is within that margin. Signs are counted likewise. A percentage is null where the mean size is within the margin. Agreement between methods doesn't show that they're right.", "quantities": [{"quantity": "the mean weak-field Hall coefficient at 295 K, for equal mean free paths, in 1e-10 m³/C", "methods_and_checks": ["Plane-wave PAW DFT, on perfect crystals at zero pressure, some of which may really be disordered, or stable only at another pressure or temperature. The main method is r²SCAN. Every method takes the main one's 0 K lattice. The transport is semiclassical, and the scattering isn't calculated: all states are assumed to have equal paths. The mean is a third of the Hall tensor's trace, and is negative for electrons. Our Hall coefficients missed their lab check, which was fixed beforehand for equal paths. In 15 nonmagnetic compounds at room temperature, two of them silicides and none an aluminide, the main method's differed from the measured ones by a median 59%, with one sign wrong, and 5 of 14 elements' signs were wrong too. For equal times the compounds' differed by 57%, with no sign wrong. With the phonons' own scattering they differed by 39%, with no sign wrong, in the 14 that gave a value. Most of the measurements are of films or were read off figures, and three doubtful ones were left out. Other studies of three of our worst misses, which we looked for only afterwards, differ from those used by up to tenfold and lie nearer to ours, so these figures may overstate our errors up to twofold."], "members": [{"member": "BaAu5 (P6/mmm)", "note": "For a field along at least one axis, the Hall coefficient's sign depends on the scattering. In r²SCAN its ρλ differs 2-fold between directions, so a polycrystal's Hall coefficient can lie far from this mean.", "r²SCAN": -1.48, "PBEsol": -1.24, "LAK": -1.97, "HSE06": -1.69, "r²SCAN with spin–orbit coupling": -2.12}, {"member": "BaAu2 (P6/mmm)", "r²SCAN": -7.47, "PBEsol": -7.29, "LAK": -7.83, "HSE06": -7.16, "r²SCAN with spin–orbit coupling": -8.52}, {"member": "BaAu (Pnma)", "note": "The mean Hall coefficient's sign depends on the scattering: r²SCAN's for equal paths is the opposite of that for equal times, and so may be wrong. In r²SCAN its bands' parts of the mean Hall coefficient for equal paths nearly cancel, so unequal scattering could change even its sign.", "r²SCAN": -1.89, "PBEsol": -1.34, "LAK": -2.14, "HSE06": -1.39, "r²SCAN with spin–orbit coupling": -2.93}], "agreement": {"margin": 0.05, "all methods": {"on_each_member's_sign": {"agree": 3, "disagree": 0}, "on_each_pair's_order": {"agree": 2, "disagree": 1}}, "PBEsol against r²SCAN": {"on_each_member's_sign": {"agree": 3, "disagree": 0}, "on_each_pair's_order": {"agree": 3, "disagree": 0}, "mean_difference": 0.323, "mean_absolute_difference_as_percent_of_the_mean_size": 8.9, "mean_absolute_difference_in_changes_between_members_as_percent_of_their_mean_size": 6.2}, "LAK against r²SCAN": {"on_each_member's_sign": {"agree": 3, "disagree": 0}, "on_each_pair's_order": {"agree": 3, "disagree": 0}, "mean_difference": -0.367, "mean_absolute_difference_as_percent_of_the_mean_size": 10.1, "mean_absolute_difference_in_changes_between_members_as_percent_of_their_mean_size": 4.0}, "HSE06 against r²SCAN": {"on_each_member's_sign": {"agree": 3, "disagree": 0}, "on_each_pair's_order": {"agree": 2, "disagree": 1}, "mean_difference": 0.2, "mean_absolute_difference_as_percent_of_the_mean_size": 9.4, "mean_absolute_difference_in_changes_between_members_as_percent_of_their_mean_size": 11.9}, "r²SCAN with spin–orbit coupling against r²SCAN": {"on_each_member's_sign": {"agree": 3, "disagree": 0}, "on_each_pair's_order": {"agree": 3, "disagree": 0}, "mean_difference": -0.91, "mean_absolute_difference_as_percent_of_the_mean_size": 25.2, "mean_absolute_difference_in_changes_between_members_as_percent_of_their_mean_size": 6.8}}}, {"quantity": "the mean weak-field Hall coefficient at 295 K, for equal relaxation times, in 1e-10 m³/C", "methods_and_checks": ["Plane-wave PAW DFT, on perfect crystals at zero pressure, some of which may really be disordered, or stable only at another pressure or temperature. The main method is r²SCAN. Every method takes the main one's 0 K lattice. The transport is semiclassical, and the scattering isn't calculated: all states are assumed to have equal times. The mean is a third of the Hall tensor's trace, and is negative for electrons. Our Hall coefficients missed their lab check, which was fixed beforehand for equal paths. In 15 nonmagnetic compounds at room temperature, two of them silicides and none an aluminide, the main method's differed from the measured ones by a median 59%, with one sign wrong, and 5 of 14 elements' signs were wrong too. For equal times the compounds' differed by 57%, with no sign wrong. With the phonons' own scattering they differed by 39%, with no sign wrong, in the 14 that gave a value. Most of the measurements are of films or were read off figures, and three doubtful ones were left out. Other studies of three of our worst misses, which we looked for only afterwards, differ from those used by up to tenfold and lie nearer to ours, so these figures may overstate our errors up to twofold."], "members": [{"member": "BaAu5 (P6/mmm)", "note": "For a field along at least one axis, the Hall coefficient's sign depends on the scattering. In r²SCAN its ρλ differs 2-fold between directions, so a polycrystal's Hall coefficient can lie far from this mean.", "r²SCAN": -0.814, "PBEsol": -0.217, "LAK": -1.65, "HSE06": -0.767, "r²SCAN with spin–orbit coupling": -1.52}, {"member": "BaAu2 (P6/mmm)", "r²SCAN": -3.91, "PBEsol": -4.23, "LAK": -3.81, "HSE06": -3.84, "r²SCAN with spin–orbit coupling": -4.02}, {"member": "BaAu (Pnma)", "note": "The mean Hall coefficient's sign depends on the scattering: r²SCAN's for equal paths is the opposite of that for equal times, and so may be wrong. In r²SCAN its bands' parts of the mean Hall coefficient for equal paths nearly cancel, so unequal scattering could change even its sign.", "r²SCAN": 3.33, "PBEsol": 3.56, "LAK": 3.49, "HSE06": 3.84, "r²SCAN with spin–orbit coupling": 0.993}], "agreement": {"margin": 0.05, "all methods": {"on_each_member's_sign": {"agree": 3, "disagree": 0}, "on_each_pair's_order": {"agree": 3, "disagree": 0}}, "PBEsol against r²SCAN": {"on_each_member's_sign": {"agree": 3, "disagree": 0}, "on_each_pair's_order": {"agree": 3, "disagree": 0}, "mean_difference": 0.169, "mean_absolute_difference_as_percent_of_the_mean_size": 14.2, "mean_absolute_difference_in_changes_between_members_as_percent_of_their_mean_size": 12.7}, "LAK against r²SCAN": {"on_each_member's_sign": {"agree": 3, "disagree": 0}, "on_each_pair's_order": {"agree": 3, "disagree": 0}, "mean_difference": -0.192, "mean_absolute_difference_as_percent_of_the_mean_size": 13.6, "mean_absolute_difference_in_changes_between_members_as_percent_of_their_mean_size": 13.8}, "HSE06 against r²SCAN": {"on_each_member's_sign": {"agree": 3, "disagree": 0}, "on_each_pair's_order": {"agree": 3, "disagree": 0}, "mean_difference": 0.209, "mean_absolute_difference_as_percent_of_the_mean_size": 7.8, "mean_absolute_difference_in_changes_between_members_as_percent_of_their_mean_size": 6.4}, "r²SCAN with spin–orbit coupling against r²SCAN": {"on_each_member's_sign": {"agree": 3, "disagree": 0}, "on_each_pair's_order": {"agree": 3, "disagree": 0}, "mean_difference": -1.05, "mean_absolute_difference_as_percent_of_the_mean_size": 39.1, "mean_absolute_difference_in_changes_between_members_as_percent_of_their_mean_size": 30.8}}}, {"quantity": "the transverse magnetoresistance at 295 K, in 10 T and for a path of 10 nm, in %", "methods_and_checks": ["Plane-wave PAW DFT, on perfect crystals at zero pressure, some of which may really be disordered, or stable only at another pressure or temperature. The main method is r²SCAN. Every method takes the main one's 0 K lattice. The transport is semiclassical, and the scattering isn't calculated: all states are assumed to have equal paths. It's a mean over three axes at right angles, and has no lab check."], "members": [{"member": "BaAu5 (P6/mmm)", "r²SCAN": 3.3, "PBEsol": 3.4, "LAK": 3.2, "HSE06": 3.3, "r²SCAN with spin–orbit coupling": 3.0}, {"member": "BaAu2 (P6/mmm)", "r²SCAN": 1.3, "PBEsol": 1.2, "LAK": 1.3, "HSE06": 1.2, "r²SCAN with spin–orbit coupling": 1.2}, {"member": "BaAu (Pnma)", "r²SCAN": 2.4, "PBEsol": 2.4, "LAK": 2.5, "HSE06": 2.5, "r²SCAN with spin–orbit coupling": 2.6}], "agreement": {"margin": 0.01, "all methods": {"on_each_member's_sign": {"agree": 3, "disagree": 0}, "on_each_pair's_order": {"agree": 3, "disagree": 0}}, "PBEsol against r²SCAN": {"on_each_member's_sign": {"agree": 3, "disagree": 0}, "on_each_pair's_order": {"agree": 3, "disagree": 0}, "mean_difference": 0.0, "mean_absolute_difference_as_percent_of_the_mean_size": 2.9, "mean_absolute_difference_in_changes_between_members_as_percent_of_their_mean_size": 10.0}, "LAK against r²SCAN": {"on_each_member's_sign": {"agree": 3, "disagree": 0}, "on_each_pair's_order": {"agree": 3, "disagree": 0}, "mean_difference": 0.0, "mean_absolute_difference_as_percent_of_the_mean_size": 2.9, "mean_absolute_difference_in_changes_between_members_as_percent_of_their_mean_size": 10.0}, "HSE06 against r²SCAN": {"on_each_member's_sign": {"agree": 3, "disagree": 0}, "on_each_pair's_order": {"agree": 3, "disagree": 0}, "mean_difference": 0.0, "mean_absolute_difference_as_percent_of_the_mean_size": 2.9, "mean_absolute_difference_in_changes_between_members_as_percent_of_their_mean_size": 10.0}, "r²SCAN with spin–orbit coupling against r²SCAN": {"on_each_member's_sign": {"agree": 3, "disagree": 0}, "on_each_pair's_order": {"agree": 3, "disagree": 0}, "mean_difference": -0.0667, "mean_absolute_difference_as_percent_of_the_mean_size": 8.6, "mean_absolute_difference_in_changes_between_members_as_percent_of_their_mean_size": 25.0}}}]}